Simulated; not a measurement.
{"formula": "Na2PuSe2S", "space_group": "C2/m", "property": "electric field gradients and quadrupole couplings", "method": {"name": "r²SCAN", "program": "dft", "known_error": "In our tests on 74 crystals, none a known magnet or with a U, 83 quadrupole couplings lay typically 10% from the measured ones, but small ones can be far off, and in four salts with nearly degenerate d orbitals Fe's Mössbauer splittings were mostly 1.6 to 3 times too large."}, "notes": ["The gradients are for atoms at rest. Vzz is the tensor's principal value of largest size. A coupling is the size of eQVzz/h, for the isotope's tabulated quadrupole moment Q (Stone, IAEA, INDC(NDS)-0833, 2021). A site's number counts its element's sites in the structure's order.", "Spin–orbit coupling is left out, which can move the gradients at and beside Pu. In our tests it moved some heavy elements' by next to nothing, and Bi's in Bi₂Se₃ by over half.", "The gradients are those of the magnetic state, whose order, uneven filling of the orbitals or slight distortion can give a site a gradient or an asymmetry that the structure's symmetry forbids. Where it makes a site's atoms differ, the largest is given. An NQR line leaves out the hyperfine field of that order, which would split it.", "The remaining notes are on the crystal's structure and ground state.", "A partly filled 5f shell has several states in r²SCAN, and a calculation can end in one that is up to 0.1 eV per atom above the lowest, with another gap and another ranking of the magnetic orders.", "r²SCAN puts the filled 5f levels of plutonium too high and the empty ones too low, so the real gap may be much wider than r²SCAN's.", "r²SCAN can choose the wrong magnetic order, or give one to a crystal that really has none."], "caution": "Some of these results are doubtful; see the notes after them.", "structure": {"cell": {"a": 7.155, "b": 12.461, "c": 7.156, "beta": 110.04}, "sites": [["Na", "2a", 0, 0, 0], ["Na", "2d", 0, 0.5, 0.5], ["Na", "4g", 0, 0.3466, 0], ["Pu", "4h", 0, 0.1622, 0.5], ["Se", "8j", 0.2461, 0.1773, 0.2656], ["S", "4i", 0.2154, 0, 0.7244]], "relaxed_in": "r²SCAN", "starting_structure": "a calculated one from the Open Quantum Materials Database"}, "values": {"sites": {"Na1": {"Vzz_1e21_V_per_m2": -0.56, "asymmetry": 0.34, "Vzz_axis": "towards a neighbouring S", "isotope": "23Na", "quadrupole_coupling_size_MHz": 1.4, "highest_NQR_line_MHz": 0.715}, "Na2": {"Vzz_1e21_V_per_m2": 0.37, "asymmetry": 0.46, "Vzz_axis": "along c", "isotope": "23Na", "quadrupole_coupling_size_MHz": 0.926, "highest_NQR_line_MHz": 0.479}, "Na3": {"Vzz_1e21_V_per_m2": -0.25, "asymmetry": 0.81, "Vzz_axis": "at 45° to its shortest bond (to Se)", "isotope": "23Na", "quadrupole_coupling_size_MHz": 0.635, "highest_NQR_line_MHz": 0.35}, "Pu": {"Vzz_1e21_V_per_m2": null}, "Se": {"Vzz_1e21_V_per_m2": -2.47, "asymmetry": 0.24}, "S": {"Vzz_1e21_V_per_m2": 1.43, "asymmetry": 0.67, "isotope": "33S", "quadrupole_coupling_size_MHz": 2.41, "highest_NQR_line_MHz": 1.29}}}, "ground_state": {"method": "r²SCAN", "program": "dft", "energy_above_hull_meV_per_atom": 3, "magnetic_order": "ferromagnetic", "kind_of_order_is_decided_in_this_method": false}, "notes_on_the_results": {"notes": ["In 10²¹ V/m², Vzz comes out as −16.3 (asymmetry 0.17) at Pu. That isn't given as a value, since the f shell may be partly filled, and this calculation can't be relied on for which of its orbitals are filled.", "Where the asymmetry is near 1, Vzz's sign and axis say little.", "The remaining notes are on the crystal's structure and ground state.", "The ground state's moments on plutonium are the spins alone, without the orbital moments that spin–orbit coupling brings. The real moments on plutonium, and their order, may be quite different, or they may vanish.", "The magnetic order is undecided, since the lowest states are too close to rank with confidence.", "The gap depends on the order: in r²SCAN and on the same k-points, another state, with opposed spins and no net moment, has a gap that is 0.07 eV wider."]}, "run_times": {"this_property": ["r²SCAN single point with electric field gradients (12 atoms, 192 k-points, spin-polarised): 43 s on 16 vCPUs (AMD EPYC)."]}}